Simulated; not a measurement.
{"formula": "Co2SbTe3", "space_group": "Pm", "property": "phonon-limited electrical resistivity", "method": {"name": "An attempt at harmonic phonons and their coupling to the electrons by linear response in r²SCAN, without spin–orbit coupling, and then at the Boltzmann equation, whose result our own script scales to the converged plasma energy", "program": "dft", "known_error": "In our tests it gave 0.35 to 1.6 times the measured resistivities of 37 compounds, and typically 0.85 times."}, "notes": ["The remaining notes are on the crystal's structure and ground state.", "r²SCAN can give a metal moments that are too large, or that the real one lacks, and can choose the wrong order."], "caution": "Some of these results are doubtful; see the notes after them.", "values": {"resistivity_300K_microohm_cm": null}, "structure": {"cell": {"a": 5.285, "b": 3.911, "c": 6.265, "beta": 90.42}, "sites": [["Co", "1a", 0, 0, 0], ["Co", "1b", 0.499, 0.5, 0.5009], ["Sb", "1a", 0.7722, 0, 0.3634], ["Te", "1a", 0.2174, 0, 0.632], ["Te", "1b", 0.2775, 0.5, 0.1408], ["Te", "1b", 0.7214, 0.5, 0.8605]], "relaxed_in": "r²SCAN", "starting_structure": "a calculated one from the Open Quantum Materials Database"}, "ground_state": {"method": "r²SCAN", "program": "dft", "energy_above_hull_meV_per_atom": 8, "magnetic_order": "ferromagnetic"}, "notes_on_the_results": {"notes": ["No value is given. The ground state has moments, which a run in PBEsol didn't keep, and this calculation is of the crystal without them.", "The run's numbers follow all the same. They may be far off.", "The DFT code relaxed the crystal again in r²SCAN, where its volume is 1.1% smaller. Linear response gave its harmonic phonons and their coupling to the electrons, on a mesh that stands for a supercell 12 Å wide. The electrons' smearing of 0.4 eV, with which the phonons were calculated, can hide a weak charge-density wave. For the sums over the Fermi surface, the phonons and their coupling were interpolated onto a much denser mesh.", "By the Boltzmann equation, phonons give a perfect crystal 28.6 μΩ cm at 300 K, as the inverse of its mean conductivity. Its principal values are 24.0 at 4° to a, 29.4 along b and 34.1 at 3° to c.", "Carriers, in r²SCAN: a plasma energy of 2.81 eV, 0.63 states per eV per atom at the Fermi level, and a root mean square speed of 0.32 × 10⁶ m/s. The plasma energy is a root mean square over directions. Its principal values are 2.52 at 4° to c, 2.80 along b and 3.09 at 5° to a.", "Scattering: λ = 0.19, and λ_tr = 0.20 with each collision counted by how much it turns the current. Half of λ_tr comes from phonons under 17.7 meV. The lifetime, by Drude's formula, is 21.7 fs.", "In μΩ cm, the resistivity is 1207 λ_tr over the square of the plasma energy in eV, times 0.95 for how fully 300 K excites the phonons, and times 0.98 for the rest: the current favours the states that scatter least, and the bands change within kT of the Fermi level. With only the temperature and the phonons' excitation changed, as in Ziman's formula, it rises by 0.366% per K at 300 K, and falls to 4.20 μΩ cm at 77 K, where that formula errs high. Half of the resistivity at 77 K comes from phonons under 14.3 meV.", "The mean free path, weighted by the current, is 8.16 nm. A square wire 8 nm wide along a, the best of three directions at right angles, would have 45.7 μΩ cm, if its walls scatter every electron diffusely. Wires in other directions may differ: in our two tests on cubic metals, they gave up to 7% more in NiAl, and about twice as much in ReO₃.", "By Drude's formula, the resistivity is scaled from the plasma energy on the Fermi surface's mesh to the converged one. The mean free path isn't scaled, and its change with the mesh isn't given. With an eighth of the points on the mesh for the Fermi surface, the resistivity comes out within 1%, and the wire's differs by 1%. The full mesh's density of states is within 3% of the converged one. The phonons' own mesh wasn't refined. At q = (0, 0, 0.5), q = (0, 0.5, 0), q = (0, 0.5, 0.5), q = (0.5, 0, −0.5), q = (0.5, 0.5, 0) and q = (0.5, 0.5, −0.5) in the reciprocal axes of the cell that is given, where a distortion would double the primitive cell, the phonons are merely interpolated, so an instability there could be missed."]}, "run_times": {"this_property": ["r²SCAN single point, 2 runs (6 atoms): 10 s (72 k-points) and 44 s (672 k-points) on 4 vCPUs (Intel Xeon).", "r²SCAN relaxation (6 atoms, 280 k-points, 6 steps): 9 s on 16 vCPUs (AMD EPYC).", "r²SCAN DFPT electron–phonon coupling with its ground state, Boltzmann resistivity and Eliashberg equations (6 atoms, 324 k-points, 12-point q-mesh, 6,144-point fine k- and q-mesh): 16 min on 60 vCPUs (Intel Xeon).", "Together these used 16 vCPU-hours."]}}